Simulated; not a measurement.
{"formula": "WPd12Sn3", "space_group": "P4/mmm", "property": "magnetic ground state among collinear orders", "method": {"name": "r²SCAN", "program": "dft", "known_error": "On metals with no moment on V to Ni or in an f shell in our tests, it told rightly whether a magnet has a net moment or is an antiferromagnet in 4 of 7, gave moments to 7 of 18 that have no magnetic order, and made weak magnets' moments several times too large. Its competing phases and elements may have used any of our builds. Put on one zero, their energies agreed within 0.13 meV per atom in nine of ten, but about one magnetic run in fifty ended in another state."}, "notes": ["The moments are spins alone, and a site's is that within a sphere whose radius is about 0.4 of its atom's shortest bond.", "A label such as Pd4 counts that element's sites, in the structure's order.", "The values with spin–orbit coupling rest on a further run, with no atom moved and the spins started along c. All the others leave it out.", "The polarisation is averaged over about 0.1 eV.", "The magnetic orders were compared without spin–orbit coupling, which is strong on W, and can change which is lowest.", "r²SCAN can give a metal moments that are too large, or that the real one lacks, and can choose the wrong order."], "caution": "Some of these results are doubtful; see the notes after them.", "structure": {"cell": {"a": 3.97, "c": 15.981}, "sites": [["W", "1a", 0, 0, 0], ["Pd", "1c", 0.5, 0.5, 0], ["Pd", "1d", 0.5, 0.5, 0.5], ["Pd", "2h", 0.5, 0.5, 0.2443], ["Pd", "4i", 0, 0.5, 0.1168], ["Pd", "4i", 0, 0.5, 0.3734], ["Sn", "1b", 0, 0, 0.5], ["Sn", "2g", 0, 0, 0.2513]], "relaxed_in": "r²SCAN", "starting_structure": "a calculated one from the Alexandria database"}, "values": {"magnetic_order": "ferromagnetic", "kind_of_order_is_decided_in_this_method": false, "net_moment_μB_per_formula_unit": 0.89, "magnetisation_T": 0.041, "site_moments_μB": {"W": 0.6, "Pd4": 0.04}, "spin_polarisation_at_fermi_level_percent": 39, "with_spin_orbit": {"sizes_of_spin_moments_μB": {"W": 0.43}, "net_spin_moment_μB_per_formula_unit": 0.61}, "without_it_on_the_same_k_points": {"sizes_of_spin_moments_μB": {"W": 0.54}, "net_spin_moment_μB_per_formula_unit": 0.77}, "list_of_orders": [{"order": "parallel spins", "energy_meV_per_magnetic_atom": 0}, {"order": "spins opposed in none of the W–W pairs at 3.97 Å and all at 15.98 Å", "energy_meV_per_magnetic_atom": 1.0}, {"order": "spins opposed in all of the W–W pairs at 3.97 Å and all at 15.98 Å", "energy_meV_per_magnetic_atom": 13.0}, {"order": "spins opposed in all of the W–W pairs at 3.97 Å and none at 15.98 Å", "energy_meV_per_magnetic_atom": 14.3}]}, "ground_state": {"method": "r²SCAN", "program": "dft", "energy_above_hull_meV_per_atom": 43}, "notes_on_the_results": {"notes": ["By their coarse meshes of k-points, the list's energies can be several meV off.", "The magnetic order is undecided, since the lowest states are too close to rank with confidence. One of them has opposed spins and no net moment, and the values are for another.", "This is the lowest state found from eight collinear starts. The list's distances and energies, per W, are from rougher runs with fewer k-points, on the structure relaxed from parallel spins. With the full k-points, and relaxed only where that promised a gain, the best other state lies 0.7 meV per W higher. The list leaves out further states, from +25 up."]}}